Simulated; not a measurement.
{"formula": "Cu2MnGeTe4", "space_group": "I-42m", "property": "effective masses", "method": {"name": "r²SCAN+rVV10 without spin–orbit coupling or phonons, as the bare bands' conductivity masses, averaged over each edge's carriers at 300 K", "program": "The DFT code and BoltzTraP2 26.3.1", "known_error": "We have no test on magnets, whose masses depend strongly on the functional."}, "notes": ["A carrier's mass is the harmonic mean over directions.", "The distance to the next band is the least at one k-point, among the states within 0.1 eV of the edge.", "The masses are averaged over magnetic domains.", "The moments are held in their order, which a real crystal may have lost at 300 K. Another order, even of nearly the same energy, can halve or double a heavy mass.", "The remaining notes are on the crystal's structure and ground state.", "The ground state's band edges weren't searched for again with spin–orbit coupling, so its gap with that may be too wide. The ground state's two gaps alone don't show whether spin–orbit coupling has inverted the bands.", "r²SCAN+rVV10 can choose the wrong magnetic order, or give one to a crystal that really has none."], "caution": "Some of these results are doubtful; see the notes after them.", "values": {"electron_mass_mₑ": 0.36, "electron_masses_by_direction_mₑ": {"in the ab plane": 0.34, "along c": 0.39}, "electron_density_of_states_mass_mₑ": 0.45, "effective_density_of_conduction_states_at_300_K_per_cm3": 7.6e+18, "distance_to_the_next_conduction_band_of_its_spin_eV": 0.73, "hole_mass_mₑ": 0.64, "hole_masses_by_direction_mₑ": {"in the ab plane": 0.7, "along c": 0.55}, "hole_density_of_states_mass_mₑ": 0.92, "effective_density_of_valence_states_at_300_K_per_cm3": 2.2e+19, "distance_to_the_next_valence_band_of_its_spin_eV": 0.01}, "structure": {"cell": {"a": 6.079, "c": 11.873}, "sites": [["Cu", "4d", 0, 0.5, 0.25], ["Mn", "2a", 0, 0, 0], ["Ge", "2b", 0, 0, 0.5], ["Te", "8i", 0.2433, 0.2433, 0.3658]], "relaxed_in": "r²SCAN+rVV10", "starting_structure": "a calculated one from the Materials Project"}, "ground_state": {"method": "r²SCAN+rVV10", "program": "dft", "energy_above_hull_meV_per_atom": 26, "magnetic_order": "antiferromagnetic"}, "notes_on_the_results": {"notes": ["Spin–orbit coupling, which is left out, takes much of r²SCAN+rVV10's gap, so the real masses may be far from these, and even several times lighter.", "HSE06 puts a band edge in another valley, so the masses may differ from these.", "The gap of these bands, 0.29 eV, is well under HSE06's, 0.80, but HSE06 can overstate the gaps of such compounds, so either may be the nearer.", "The real crystal may be a metal, without these band edges.", "The magnetic cell is twice as large as the crystal's primitive cell. That folds the bands, so the next band can be the same one, brought from another wavevector.", "The remaining notes are on the crystal's structure and ground state.", "Calculated moments can open a gap as narrow as this crystal's in one that is really a metal, as r²SCAN's do in TaSe₂, though a real gap may also be wider."]}, "run_times": {"this_property": ["r²SCAN+rVV10 single point with band energies, 6 runs (16 atoms, 256 k-points, spin-polarised): from 82 s (bands at 36 k-points) to 3.2 min (bands at 320 k-points) on 16 vCPUs (AMD EPYC), summing to 17 min.", "BoltzTraP2, band interpolation and Boltzmann transport (16 atoms, 10 bands, 799 irreducible k-points): 24 s on 4 vCPUs (AMD EPYC).", "Together these used 4.4 vCPU-hours."]}}